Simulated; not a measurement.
{"formula": "YScCF2", "space_group": "P3m1", "property": "elastic stiffness", "method": {"name": "r²SCAN, from the stresses under strains of about 1% with the atoms relaxed, at 0 K", "program": "dft", "known_error": "In our tests of r²SCAN on semiconductors and insulators without moments, the bulk modulus was typically 6% from the measured one (167 crystals), and the shear modulus 4%, mostly too high (57)."}, "notes": ["The constants are the independent ones, in Voigt's notation, with x along a and y in the plane of a and b.", "The first three moduli are a polycrystal's, as Hill's means of Reuss's and Voigt's bounds, and they give the sound speeds and the Debye temperature. The hydrostatic bulk modulus is a single crystal's, in the limit of zero pressure. The minimum conductivity is Cahill's estimate of what vibrations alone would carry in the same solid fully disordered, at high temperature, and isn't the crystal's.", "An elastically stable crystal can still have unstable vibrations.", "The remaining notes are on the crystal's structure and ground state.", "The gap in r²SCAN is typically 20 to 30% too narrow, by our tests."], "structure": {"cell": {"a": 3.522, "c": 6.194}, "sites": [["Y", "1a", 0, 0, 0], ["Sc", "1b", "1/3", "2/3", 0.4204], ["C", "1c", "2/3", "1/3", 0.2208], ["F", "1a", 0, 0, 0.5801], ["F", "1b", "1/3", "2/3", 0.8148]], "relaxed_in": "r²SCAN", "starting_structure": "a calculated one from the Open Quantum Materials Database"}, "values": {"bulk_modulus_GPa": 126, "shear_modulus_GPa": 71.5, "young_modulus_GPa": 180, "poisson_ratio": 0.26, "elastically_stable": true, "elastic_constants_GPa": {"C11": 238, "C12": 91.1, "C13": 91.5, "C33": 143, "C44": 97.4, "C14": -15.7}, "density_g_per_cm3": 4.59, "hydrostatic_bulk_modulus_GPa": 122, "bulk_modulus_bounds_GPa": [122, 130], "shear_modulus_bounds_GPa": [66.4, 76.6], "universal_anisotropy_index": 0.84, "bulk_over_shear_modulus": 1.76, "young_moduli_along_x_y_z_GPa": [170, 170, 91.6], "linear_compressibilities_along_x_y_z_per_TPa": [1.69, 1.69, 4.85], "longitudinal_sound_speed_km_per_s": 6.94, "transverse_sound_speed_km_per_s": 3.95, "mean_sound_speed_km_per_s": 4.39, "debye_temperature_K": 551, "minimum_lattice_thermal_conductivity_W_per_m_K": 1.5}, "ground_state": {"method": "r²SCAN", "program": "dft", "energy_above_hull_meV_per_atom": 61, "magnetic_order": "none"}, "run_times": {"this_property": ["r²SCAN relaxation in a fixed cell for the elastic constants, 5 runs (5 atoms, 320 k-points): from 7 s (2 steps) to 21 s (5 steps) on 4 vCPUs (AMD EPYC), summing to 81 s."]}}